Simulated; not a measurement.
{"formula": "Hf4Co3Rh", "space_group": "R-3m", "property": "electric field gradients and quadrupole couplings", "method": {"name": "r²SCAN", "program": "dft", "known_error": "In our tests on 74 crystals, none a known magnet or with a U, 83 quadrupole couplings lay typically 10% from the measured ones, but small ones can be far off, and in four salts with nearly degenerate d orbitals Fe's Mössbauer splittings were mostly 1.6 to 3 times too large."}, "notes": ["The gradients are for atoms at rest. Vzz is the tensor's principal value of largest size. A coupling is the size of eQVzz/h, for the isotope's tabulated quadrupole moment Q (Stone, IAEA, INDC(NDS)-0833, 2021). A site's number counts its element's sites in the structure's order.", "Spin–orbit coupling is left out, which can move the gradients at and beside Hf. In our tests it moved some heavy elements' by next to nothing, and Bi's in Bi₂Se₃ by over half.", "The gradients are those of the magnetic state, whose order, uneven filling of the orbitals or slight distortion can give a site a gradient or an asymmetry that the structure's symmetry forbids. Where it makes a site's atoms differ, the largest is given. An NQR line leaves out the hyperfine field of that order, which would split it.", "The remaining notes are on the crystal's structure and ground state.", "r²SCAN puts the magnetic metals Cr, Fe and Co too low in energy beside many of their compounds, so one that has been made can seem unstable, most of all where that element is among its competing phases.", "r²SCAN can give a metal moments that are too large, or that the real one lacks, and can choose the wrong order."], "caution": "Some of these results are doubtful; see the notes after them.", "values": {"sites": {"Hf1": {"Vzz_1e21_V_per_m2": 2.19, "asymmetry": 0.0, "isotope": "177Hf", "quadrupole_coupling_size_MHz": 178, "highest_NQR_line_MHz": 38.2}, "Hf2": {"Vzz_1e21_V_per_m2": -2.46, "asymmetry": 0.0, "isotope": "177Hf", "quadrupole_coupling_size_MHz": 200, "highest_NQR_line_MHz": 42.9}, "Co1": {"Vzz_1e21_V_per_m2": 0.41, "asymmetry": 0.0, "Vzz_axis": "along c (towards a neighbouring Hf)", "isotope": "59Co", "quadrupole_coupling_size_MHz": 4.15, "highest_NQR_line_MHz": 0.89}, "Co2": {"Vzz_1e21_V_per_m2": 0.18, "asymmetry": 0.0, "Vzz_axis": "along c (towards a neighbouring Hf)", "isotope": "59Co", "quadrupole_coupling_size_MHz": 1.82, "highest_NQR_line_MHz": 0.39}, "Rh": {"Vzz_1e21_V_per_m2": -1.28, "asymmetry": 0.0}}}, "structure": {"cell": {"a": 4.517, "c": 22.161}, "sites": [["Hf", "6c", 0, 0, 0.1232], ["Hf", "6c", 0, 0, 0.373], ["Co", "3a", 0, 0, 0], ["Co", "6c", 0, 0, 0.2504], ["Rh", "3b", 0, 0, 0.5]], "relaxed_in": "r²SCAN", "starting_structure": "a calculated one from the Alexandria database"}, "ground_state": {"method": "r²SCAN", "program": "dft", "energy_above_hull_meV_per_atom": 19, "magnetic_order": "ferromagnetic"}, "notes_on_the_results": {"notes": ["By Löwdin's projections, Co1's d orbitals hold 7.74 electrons, and dxy + dx²−y² − (dxz + dyz)/2 − dz² is +0.01, with z along the axis of Vzz; Co2's d orbitals hold 7.76 electrons, and dxy + dx²−y² − (dxz + dyz)/2 − dz² is 0.00, with z along the axis of Vzz. These counts move charge from anions to cations, so they compare only between sites with like neighbours, and to about 0.03 electron. A positive imbalance makes Vzz more positive, but uneven p orbitals, which aren't counted, often outweigh it.", "At Hf1, Hf2 and Rh, a coarser mesh of k-points may change the gradient by up to a quarter, or by 0.04 × 10²¹ V/m² where it is small."]}, "run_times": {"this_property": ["r²SCAN single point with electric field gradients, 2 runs (8 atoms, spin-polarised): 40 s (1,372 k-points) and 1.7 min (2,916 k-points) on 16 vCPUs (AMD EPYC).", "r²SCAN single point (8 atoms, 864 k-points, spin-polarised): 35 s on 16 vCPUs (AMD EPYC).", "Together these used 48 vCPU-minutes."]}}